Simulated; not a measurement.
{"formula": "ZrIn2Sb", "space_group": "P4mm", "property": "relaxed structure and formation energy", "method": {"name": "r²SCAN", "program": "dft", "known_error": "On compounds other than oxides and halides in our tests, it missed measured formation enthalpies by 0.06 eV per atom and volumes by 1.6% on average. Its competing phases and elements may have used any of our builds. Put on one zero, their energies agreed within 0.13 meV per atom in nine of ten, but about one magnetic run in fifty ended in another state."}, "notes": ["A learned potential took the relaxation's first steps, and DFT finished it. No distortion of lower symmetry was looked for, except any that an order of spins or orbitals brings, so the crystal may be unstable against one.", "The values with spin–orbit coupling rest on a further run, with no atom moved. All the others leave it out.", "The hull is built from a list of measured and predicted phases of these elements, in the same method. Most of those were relaxed by a learned potential and then loosely by DFT, which in a few left the potential's cell as it was.", "In our tests the cohesive energies of 22 transition metals missed by 0.4 eV per atom on average, and a compound carries its elements' errors in proportion.", "The states at the Fermi level are averaged over about 0.1 eV.", "A label such as In1 counts that element's sites, in the structure's order.", "The formation energy is relative to ω-Zr (lower in r²SCAN than its usual form), tetragonal In and rhombohedral Sb.", "Our list of phases has no other structure of this formula, so none was compared."], "structure": {"cell": {"a": 3.897, "c": 6.259}, "sites": [["Zr", "1a", 0, 0, 0], ["In", "1a", 0, 0, 0.4965], ["In", "1b", 0.5, 0.5, 0.7291], ["Sb", "1b", 0.5, 0.5, 0.2079]], "relaxed_in": "r²SCAN", "before_relaxation": {"source": "a calculated one from the Alexandria database", "space_group": "P4mm", "cell": {"a": 3.906, "c": 6.317}, "sites": [["Zr", "1a", 0, 0, 0], ["In", "1a", 0, 0, 0.4971], ["In", "1b", 0.5, 0.5, 0.7331], ["Sb", "1b", 0.5, 0.5, 0.2092]]}}, "values": {"formation_energy_eV_per_atom": -0.323, "energy_above_hull_meV_per_atom": 113, "cohesive_energy_eV_per_atom": 3.58, "band_gap_eV": 0.0, "states_at_fermi_level_per_eV_per_atom": 0.41, "unenhanced_sommerfeld_coefficient_mJ_per_K2_per_mol_of_atoms": 0.96, "density_g_per_cm3": 7.73, "volume_Å3_per_atom": 23.76, "magnetic_order": "none", "formation_energy_with_spin_orbit_eV_per_atom": -0.324, "band_gap_with_spin_orbit_eV": 0.0, "states_at_fermi_level_with_spin_orbit_per_eV_per_atom": 0.41, "dimensions_of_bonding": 3, "is_polar": true, "nearest_neighbours_Å": {"In–Sb": 3.0, "Zr–Sb": 3.05, "Zr–In": 3.11}, "neighbours": {"Zr": "4 Sb at 3.05 Å and 6 In (1 at 3.11, 1 at 3.15 and 4 at 3.24 Å)", "In1": "2 Zr at 3.11 and 3.15 Å, 4 In at 3.12 Å and 4 Sb at 3.29 Å", "In2": "2 Sb at 3.00 and 3.26 Å, 4 In at 3.12 Å and 4 Zr at 3.24 Å", "Sb": "6 In (1 at 3.00, 1 at 3.26 and 4 at 3.29 Å) and 4 Zr at 3.05 Å"}, "shortest_distances_of_other_pairs_Å": {"Zr–Zr": 3.9, "Sb–Sb": 3.9}, "lowest_mixture_of_other_formulas": [{"formula": "ZrIn6", "space_group": "P6_3/mmc", "share_of_atoms": 0.5, "formation_energy_eV_per_atom": -0.219, "structure_is_from": "our own calculations"}, {"formula": "ZrSb", "space_group": "Cmcm", "share_of_atoms": 0.357, "formation_energy_eV_per_atom": -0.814, "structure_is_from": "the Materials Project"}, {"formula": "InSb", "space_group": "F-43m", "share_of_atoms": 0.143, "formation_energy_eV_per_atom": -0.249, "structure_is_from": "the Materials Project"}], "energy_above_that_mixture_meV_per_atom": 113}, "notes_on_the_results": {"notes": ["No lower state came from starting with parallel or opposed spins."]}, "run_times": {"relaxation_and_ground_state": ["The learned potential PET-MAD, first guess at the structure, which DFT may not use (4 atoms): 14 s on 4 vCPUs (AMD EPYC).", "r²SCAN single point, 12 runs: from 9 s (4 atoms, 500 k-points, light settings) to 26 s (8 atoms, 250 k-points, spin-polarised, light settings) on 4 vCPUs (Intel Xeon), summing to 3.2 min.", "r²SCAN relaxation (4 atoms, 384 k-points, 6 steps): 21 s on 4 vCPUs (Intel Xeon).", "r²SCAN relaxation (4 atoms, 2,268 k-points, 5 steps): 19 s on 16 vCPUs (Intel Xeon).", "r²SCAN single point with band energies (4 atoms, 490 k-points, bands at 209 k-points): 20 s on 4 vCPUs (Intel Xeon).", "r²SCAN single point with density of states (4 atoms, 2,025 k-points): 34 s on 4 vCPUs (Intel Xeon).", "r²SCAN+SOC single point with density of states (4 atoms, 2,025 k-points): 16 s on 16 vCPUs (AMD EPYC).", "Together these used 28 vCPU-minutes."]}}